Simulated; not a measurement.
{"film": "amorphous Si₄O₅N₂", "guest": "Be", "charge": "0", "method": "Plane-wave PAW DFT in our DFT code, at Γ, in fixed periodic cells with one added atom of the guest. Many starts were proposed by a learned potential, and r²SCAN found every structure here, with a cutoff of 330 eV, coarse grids and a held total spin. Energies are single points at those structures, with a free spin and the program's search for lower electronic states, in r²SCAN, r²SCAN+rVV10 and PBEsol at 570 eV, and in HSE06 and DD-PBE0 at 510 eV. (The cutoffs are smooth, and the program's warnings quote their upper ends, 10% higher.) Another method may prefer another site, spin or path than r²SCAN's. DD-PBE0 is PBE0 with 1/ε∞ of exact exchange, here 0.39. A full shell with a wide gap was tested for a magnetic state only in r²SCAN. There is no spin–orbit coupling, and no thermal or zero-point term. A cell's highest filled and lowest empty Kohn–Sham levels are given where they lie at the guest, shifted for its images, which can put them outside the gap.", "cells": "The film is modelled by 6 periodic cells, with no surface, which were chosen from 32 for a low energy, a wide gap and few dangling bonds. First learned NEP potentials quenched them from the melt at a median rate of about 4 K/ps and a chosen density, with springs against gas molecules, and the learned PET-MAD-S 1.6 annealed those. r²SCAN, in an earlier build of our DFT code, then aged each by keeping whichever of over 100 local disturbances lowered it, and r²SCAN+rVV10 relaxed it to zero stress. This record uses 2 of them.", "check_against_measurements": "This film and charge haven't been checked. In the method's main check, which it missed, singly charged ions' barriers in SiO₂ and As₂Se₃ were about a quarter too low. Six looser comparisons were from 56% too low to 31% too high, and four disputed or doubtful measurements were missed by factors of 2 to 9.", "known_errors": "Cells' barriers scatter by a median 21% of their mean. A missed chain leaves a barrier too high, and a missed site too low. Searched twice as hard from another seed, 11 barriers under 2.8 eV moved by a mean of 7% (37% at worst). Higher ones are usually too high: 11 moved by a mean of 12% (39% at worst), mostly downwards. The RPA, at r²SCAN's structures, differed from 113 full shells' barriers by a mean of 4%, and VASP's r²SCAN from 14 barriers by 1%. In cells four times as large, 9 barriers at charge +1 moved by a mean of 1.4%, and 3 other saddles weren't found again. Real films have rarer and deeper traps, and other defects, than a few small cells do.", "film_alone": {"atoms_in_a_cell": {"N": 20, "O": 50, "Si": 40}, "density_g_per_cm3": 2.5, "r²SCAN_permittivity_at_Γ_as_a_median_of_three_cells": {"static": 4.71, "optical": 2.55}, "gap_at_Γ_eV": {"r²SCAN": 4.7, "r²SCAN+rVV10": 4.6, "PBEsol": 4.09, "HSE06": 5.65, "DD-PBE0": 7.7}}, "definitions": "A cell's barrier is the highest top on the lowest chain of hops found that takes the guest from its lowest site to a site at least 10 Å away, and counts from the lowest site. The search, in r²SCAN, pulled the guest from the low sites in many directions, ran elastic bands between some of them, converged the saddles that mattered, and relaxed to both sides of each. The other methods were run only at the first site and r²SCAN's one or two highest tops, so they can miss their own highest. It's that atom's own barrier, with no field and no other defect. The charge is the whole cell's, and the barrier has no correction for its images. The film's strain energy is that of its atoms as they stand, with the guest taken away, over the untouched film. Its lasting change compares the last site with the first, each emptied and relaxed. Two of the film's atoms count as bonded up to 0.33 Å over their covalent radii's sum, unless both are Si, Ge, B or P and they share two or more N, O or C neighbours. A bond is listed as broken or made only if their distance also changes by over 0.5 Å, and a metal's contacts with metals, Si or Ge aren't listed.", "this_charge's_mean_energy_over_the_stablest_at_mid-gap_eV": {"r²SCAN": 0.0, "HSE06": 0.0}, "mean_barrier_eV": {"r²SCAN": 3.93, "r²SCAN+rVV10": 3.88, "PBEsol": 3.73, "HSE06": 4.14, "DD-PBE0": 4.37}, "methods_spread_percent_of_r²SCAN's": 16, "methods_agree_on_the_cells'_order": false, "rates": {"about": "log₁₀ of the rate a second of such a move, from each method's mean barrier, with an assumed prefactor of 10¹³ a second, no field, and the film and the charge unchanged. An error of 0.2 eV is 1.5 powers of ten at 400 °C.", "100 °C": {"r²SCAN": -40.1, "r²SCAN+rVV10": -39.4, "PBEsol": -37.4, "HSE06": -42.9, "DD-PBE0": -46.0, "r²SCAN's_slowest_and_fastest_cells": [-40.3, -39.9]}, "400 °C": {"r²SCAN": -16.4, "r²SCAN+rVV10": -16.0, "PBEsol": -14.9, "HSE06": -18.0, "DD-PBE0": -19.7, "r²SCAN's_slowest_and_fastest_cells": [-16.6, -16.3]}}, "by_cell": {"cell 1": {"search": "4 paths that a learned potential proposed, 265 pulls (75 of them drawing together atoms of the film that had lost a bond) and 13 bands met 167 sites and 28 converged saddles, in 11,097 force calls, of which the last 7,516 gained little or nothing.", "barrier_eV": {"r²SCAN": 3.95, "r²SCAN+rVV10": 3.9, "PBEsol": 3.78, "HSE06": 4.17, "DD-PBE0": 4.34}, "r²SCAN": {"lowest_site": {"film's_bonds_changed": {"broken": {"Si–N": 1}}, "neighbours_Å": "O 1.53, N 1.55, O 1.62", "guest's_Bader_charge_e": 1.75, "cell's_moment_μB": 0, "highest_filled_level": {"over_the_film's_valence_edge_eV": 1.02, "share_on_the_guest": 0.01}, "film's_strain_energy_eV": 5.91, "atoms_within_3.6_Å_of_the_guest_xyz": "O 0.92 -1.17 -0.35; N -1.55 0.00 -0.13; O 0.86 1.11 -0.82; Si -1.64 0.31 -1.79; Si 1.43 -0.24 -1.99; N -0.18 -0.23 -2.66; Si 1.68 2.23 -0.01; Si 1.15 -2.65 0.28; O 1.01 2.32 1.44; Si -2.92 -0.10 0.82; O -2.11 1.85 -1.79; O -2.48 -0.99 2.14; O 3.20 -0.66 1.07; N -0.28 -3.39 0.91"}, "highest_top": {"distance_from_the_lowest_site_Å": 11.2, "film's_bonds_changed_since_then": {"broken": {"Si–N": 1, "Si–O": 1}, "made": {"Si–N": 1}}, "neighbours_Å": "O 1.43, O 1.71, O 1.88, O 1.95", "guest's_Bader_charge_e": 1.77, "cell's_moment_μB": 0, "lowest_empty_level": {"over_the_film's_valence_edge_eV": 3.65, "share_on_the_guest": 0.01}, "film's_strain_energy_eV": 10.31, "atoms_within_3.6_Å_of_the_guest_xyz": "O 1.19 0.66 -0.44; O -0.22 -1.63 -0.45; O -1.55 0.96 -0.46; O 0.10 -0.80 1.78; Si -0.97 -1.84 1.07; Si 1.42 1.72 -1.58; N -2.43 -0.94 1.05; O -0.26 -0.53 -2.79; Si -0.11 -1.97 -2.10; Si -3.00 0.50 0.31; O 0.05 2.64 -1.71; Si -1.52 2.31 -1.51; Si -0.01 -0.02 3.37; O -0.91 3.28 1.15"}, "hops": [{"top_eV": 0.53, "neighbours_at_the_top_Å": "O 1.44, N 1.49", "next_site_eV": 0.12, "neighbours_there_Å": "O 1.56, N 1.56, N 1.86", "guest_moves_Å": 1.7, "film's_largest_move_Å": 0.4}, {"top_eV": 1.95, "neighbours_at_the_top_Å": "O 1.56, N 1.57", "next_site_eV": 0.23, "neighbours_there_Å": "O 1.50, N 1.63, O 1.63", "guest_moves_Å": 2.7, "film's_largest_move_Å": 1.0, "lesser_sites_passed": 1}, {"top_eV": 1.73, "neighbours_at_the_top_Å": "O 1.46, O 1.75, O 1.77, O 2.21", "next_site_eV": 1.39, "neighbours_there_Å": "O 1.46, O 1.65, O 1.67", "guest_moves_Å": 2.4, "film's_largest_move_Å": 0.6}, {"top_eV": 3.57, "top_is": "the highest point of a pull or a band, as no saddle converged", "neighbours_at_the_top_Å": "O 1.58, N 1.68, O 1.78, O 1.79", "next_site_eV": 1.68, "neighbours_there_Å": "N 1.62, O 1.64, O 1.74, O 1.79", "guest_moves_Å": 0.6, "film's_largest_move_Å": 1.8}, {"top_eV": 3.9, "neighbours_at_the_top_Å": "N 1.52", "next_site_eV": 1.16, "neighbours_there_Å": "O 1.49, N 1.64, O 1.76", "guest_moves_Å": 3.8, "film's_largest_move_Å": 1.6, "lesser_sites_passed": 1}, {"top_eV": 3.95, "neighbours_at_the_top_Å": "O 1.43, O 1.71, O 1.88, O 1.95", "next_site_eV": 3.33, "neighbours_there_Å": "O 1.48, O 1.68, O 1.73, O 1.78", "guest_moves_Å": 2.9, "film's_largest_move_Å": 0.8, "lesser_sites_passed": 1}], "film's_bonds_changed_at_the_end": {"broken": {"Si–N": 1, "Si–O": 1}, "made": {"Si–N": 1}}, "lasting_change_in_the_film_eV": 0.0}}, "cell 2": {"search": "15 paths that a learned potential proposed, 326 pulls (96 of them drawing together atoms of the film that had lost a bond) and 14 bands met 213 sites and 56 converged saddles, in 16,623 force calls, of which the last 7,358 gained little or nothing.", "barrier_eV": {"r²SCAN": 3.91, "r²SCAN+rVV10": 3.86, "PBEsol": 3.67, "HSE06": 4.12, "DD-PBE0": 4.39}, "r²SCAN": {"lowest_site": {"film's_bonds_changed": {"broken": {"Si–N": 1}}, "neighbours_Å": "N 1.55, O 1.70, Si 2.16", "guest's_Bader_charge_e": 1.68, "cell's_moment_μB": 0, "highest_filled_level": {"over_the_film's_valence_edge_eV": 0.4, "share_on_the_guest": 0.23}, "lowest_empty_level": {"over_the_film's_valence_edge_eV": 4.55, "share_on_the_guest": 0.37}, "film's_strain_energy_eV": 3.16, "atoms_within_3.6_Å_of_the_guest_xyz": "N -0.65 -0.83 -1.14; O -0.75 1.44 0.50; Si 2.03 0.52 0.50; Si -0.61 0.26 -2.42; Si 0.24 1.84 1.82; O 1.74 1.97 1.30; O 0.01 0.63 2.87; Si -1.59 -2.23 -1.08; Si -1.56 2.54 -0.50; N -1.41 1.81 -2.01; O 2.62 -0.35 1.73; O -2.04 -0.86 2.35; O -1.70 -2.71 0.48; O 0.84 0.43 -3.16; O 3.14 0.82 -0.64; Si -0.89 -0.59 3.44"}, "highest_top": {"distance_from_the_lowest_site_Å": 8.2, "film's_bonds_changed_since_then": {"broken": {"Si–N": 1}, "made": {"Si–N": 1}}, "neighbours_Å": "O 1.50, O 1.95, Si 1.97", "guest's_Bader_charge_e": 1.66, "cell's_moment_μB": 0, "film's_strain_energy_eV": 3.37, "atoms_within_3.6_Å_of_the_guest_xyz": "O 1.35 -0.40 0.52; O -0.38 0.17 -1.91; Si -1.80 0.18 -0.79; O -0.23 -2.02 1.59; Si 1.31 -1.85 1.44; Si 2.67 -0.02 -0.42; O 0.10 1.08 2.59; O 2.43 1.48 -0.88; Si -0.07 1.55 -2.70; O 0.30 2.68 -1.59; N -2.62 -0.66 1.62; O 2.54 -1.07 -1.62; N -2.76 -1.19 -1.13; Si -1.57 -1.56 2.48; Si 1.23 2.23 2.24; N -2.86 1.51 -1.05; Si 1.65 2.88 -0.76; O 1.92 -2.86 0.37; O 2.55 1.29 2.18"}, "hops": [{"top_eV": 3.86, "neighbours_at_the_top_Å": "N 1.41, Si 2.31, Si 2.36", "next_site_eV": 0.19, "neighbours_there_Å": "N 1.50, Si 2.11", "guest_moves_Å": 1.4, "film's_largest_move_Å": 1.6, "lesser_sites_passed": 1}, {"top_eV": 3.09, "neighbours_at_the_top_Å": "N 1.68, Si 2.08, N 2.25", "next_site_eV": 1.02, "neighbours_there_Å": "O 1.61, N 1.62, N 1.65", "guest_moves_Å": 2.4, "film's_largest_move_Å": 2.0, "lesser_sites_passed": 5}, {"top_eV": 2.45, "neighbours_at_the_top_Å": "N 1.56, N 1.58, Si 2.10", "next_site_eV": 1.84, "neighbours_there_Å": "N 1.61, N 1.63, Si 1.97", "guest_moves_Å": 0.9, "film's_largest_move_Å": 1.9}, {"top_eV": 3.76, "neighbours_at_the_top_Å": "O 1.65, N 1.65, O 1.71, Si 1.99", "next_site_eV": 1.08, "neighbours_there_Å": "O 1.49, O 1.50, O 1.79", "guest_moves_Å": 3.5, "film's_largest_move_Å": 2.0, "lesser_sites_passed": 4}, {"top_eV": 2.85, "neighbours_at_the_top_Å": "O 1.44, N 1.59, Si 2.45", "next_site_eV": 1.18, "neighbours_there_Å": "N 1.63, O 1.75, Si 2.19", "guest_moves_Å": 1.9, "film's_largest_move_Å": 1.8, "lesser_sites_passed": 1}, {"top_eV": 3.91, "neighbours_at_the_top_Å": "O 1.50, O 1.95, Si 1.97", "next_site_eV": 2.3, "neighbours_there_Å": "O 1.46, O 1.77, Si 2.22", "guest_moves_Å": 3.5, "film's_largest_move_Å": 1.2, "lesser_sites_passed": 1}], "film's_bonds_changed_at_the_end": {"broken": {"Si–O": 1}, "made": {"Si–N": 1}}, "lasting_change_in_the_film_eV": 0.0}}}, "run_times": ["further relaxations at one charge, in r²SCAN at the searches' cutoff, in our DFT code, 2 runs (111 atoms): 74 to 84 s each on one H100.", "a stretch of the search for hops, in r²SCAN at the searches' cutoff, in our DFT code, 4 runs (111 atoms): 424 to 1,125 s each on one H100.", "searches for saddles and their ends with a learned potential, and not DFT, 4 runs (111 atoms): 489 to 568 s each on one shared H100.", "saddles from proposed paths, in r²SCAN at the searches' cutoff, in our DFT code, 2 runs (111 atoms): 76 to 286 s each on one H100.", "bands that could complete a lower chain, in r²SCAN at the searches' cutoff, in our DFT code (111 atoms): 46 s on one H100.", "single points in r²SCAN, with the search for lower states, in our DFT code, 6 runs (110 to 111 atoms): 324 to 885 s each on 8 vCPUs (AMD EPYC 9755).", "single points in r²SCAN, then r²SCAN+rVV10, then PBEsol, with the search for lower states, in our DFT code, 6 runs (111 atoms): 95 to 697 s each on 8 vCPUs (AMD EPYC 9755).", "single points in HSE06, then DD-PBE0, with the search for lower states, in our DFT code, 6 runs (111 atoms): 16 to 40 s each on one H100.", "relaxations of the film with the guest taken out, in r²SCAN at the searches' cutoff, in our DFT code, 2 runs (110 atoms): 157 to 252 s each on 4 vCPUs (AMD EPYC 9755)."]}